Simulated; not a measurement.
{"formula": "Ba6IrGa", "space_group": "Pm", "property": "orbital make-up of the electronic states", "method": {"name": "r²SCAN, with Löwdin's projections of the states", "program": "our DFT code", "known_error": "In our tests on 61 crystals, our DFT code and VASP agreed within 0.05 eV on a centre and 1 point on a share nine times in ten, but another choice of orbitals often changes a share by 10 to 60% of itself, and typically moves a centre by 0.1 eV, or by 0.3 for an early metal's d and 0.7 for a metal's p."}, "notes": ["Our DFT code projects the states on free atoms' orbitals, made orthogonal by Löwdin's method, and our own script averages over energy, so counts and shares are approximate.", "A shell's centre is the mean energy of the middle 80% of its filled states, over all its element's atoms, and its marks are the means around their 10% and 90% points. Its count includes its share of the bonds, so a formally empty shell has one too.", "Energies are from the Fermi level, and states are counted down to −12 eV, or −17 for Ba 5p, Ga 4s and Ga 4p. A shell may have gaps between its marks, so its centre is a mean and needn't be a level. Weight in a distant band can pull a mark far out, and the centre too.", "Densities of states are of both spins, and are converged to about 5%, except beside narrow peaks and in dips. Those at the Fermi level are averaged over about 0.1 eV, so beside a steep edge they take in its tail.", "The rest of the states lies in shells that aren't named, such as most elements' outer s, or in no orbital, as between the atoms. Most metals' empty p shells aren't projected on, so their neighbours' counts and shares take in part of that weight.", "The empty d shell of Ba is projected on for the shares, and not for the counts.", "The d shell of Ba is wide enough to take in part of the neighbours' states, so its weight at the Fermi level can be too high.", "These states are calculated without spin–orbit coupling, which would split Ba 5p and Ir 5d.", "The remaining notes are on the crystal's structure and ground state.", "r²SCAN can give a metal moments that are too large, or that the real one lacks, and can choose the wrong order."], "values": {"filled_shells": {"Ba 5p": {"electrons_per_atom": 6.0, "centre_eV": -14.57, "lower_mark_eV": -14.9, "upper_mark_eV": -14.2}, "Ir 5d": {"electrons_per_atom": 8.5, "centre_eV": -2.31, "lower_mark_eV": -3.1, "upper_mark_eV": -1.3}, "Ga 4s": {"electrons_per_atom": 1.6, "centre_eV": -6.11, "lower_mark_eV": -7.1, "upper_mark_eV": -1.6}, "Ga 4p": {"electrons_per_atom": 2.8, "centre_eV": -2.05, "lower_mark_eV": -5.6, "upper_mark_eV": -0.3}}, "states_at_the_fermi_level_per_eV_per_atom": 0.75, "mean_states_per_eV_per_atom_in_ranges_from_the_fermi_level": {"−1.5 to 0 eV": 0.81, "−0.3 to 0 eV": 0.92, "0 to 0.3 eV": 0.81, "0 to 1.5 eV": 1.4}, "shares_at_the_fermi_level_percent": {"Ba 5d": 71, "Ga 4p": 7, "Ir 5d": 5, "the rest": 16}, "states_at_the_fermi_level_per_eV_per_atom_of_its_element": {"Ba 5d": 0.71, "Ir 5d": 0.32, "Ga 4s": 0.03, "Ga 4p": 0.4}}, "structure": {"cell": {"a": 9.154, "b": 4.408, "c": 9.861, "beta": 96.87}, "sites": [["Ba", "1a", 0, 0, 0], ["Ba", "1a", 0.0178, 0, 0.3862], ["Ba", "1a", 0.4419, 0, 0.3982], ["Ba", "1b", 0.2924, 0.5, 0.8118], ["Ba", "1b", 0.5965, 0.5, 0.1022], ["Ba", "1b", 0.7641, 0.5, 0.6636], ["Ir", "1a", 0.3156, 0, 0.1], ["Ga", "1b", 0.2316, 0.5, 0.1818]], "relaxed_in": "r²SCAN", "starting_structure": "a calculated one from the Alexandria database"}, "ground_state": {"method": "r²SCAN", "program": "our DFT code", "energy_above_hull_meV_per_atom": 77, "magnetic_order": "antiferromagnetic"}, "notes_on_the_results": {"notes": ["Within 1.5 eV of the Fermi level the density of states, per eV and atom and averaged over about 0.1 eV, is highest (1.72) at +1.10 eV. Within 1.5 eV of the Fermi level it is lowest (0.49) at −1.30 eV.", "The remaining notes are on the crystal's structure and ground state.", "The crystal's relaxation began in space group Amm2 with 8 atoms in the primitive cell, and didn't keep that symmetry."]}, "run_times": {"this_property": ["Our DFT code, r²SCAN single point with density of states, with its SCF unconverged, 2 runs (16 atoms, 96 k-points, 480-point k-mesh for the density of states, spin-polarised): 19 to 20 min each on 16 vCPUs (Intel Xeon).", "Our DFT code, r²SCAN single point with density of states, 2 runs (16 atoms, 96 k-points, 480-point k-mesh for the density of states, spin-polarised): 21 to 30 min each on 32 vCPUs (Intel Xeon).", "Together these used 38 vCPU-hours.", "Of these, the runs added for the analysis of the shells (methods run: r²SCAN) used 21 vCPU-hours.", "Of these, the runs added for the analysis of the Fermi level (methods run: r²SCAN) used 16 vCPU-hours.", "A calculation may also rest on runs that weren't added for it."]}}